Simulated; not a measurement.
{"formula": "Y2PtGe2", "space_group": "P4/mbm", "property": "plasma frequency and Fermi velocity", "method": {"name": "r²SCAN", "program": "The DFT code and BoltzTraP2 26.3.1", "known_error": "In our tests on 28 metals, its plasma frequencies missed the measured ones by 13% in the median and were mostly too high, most of all in the magnets Fe and FeSn, at 1.7 and 2.6 times the measured."}, "notes": ["BoltzTraP2 interpolated the bands from 676 irreducible k-points. The sums over the Fermi surface are at 300 K, without spin–orbit coupling. The plasma frequency is Drude's, unscreened. All electrons are taken to have one mean free path λ, which isn't calculated. Correlations that make electrons heavier are left out."], "values": {"plasma_frequency_eV": 2.43, "rms_fermi_velocity_1e5_m_per_s": 3.32, "resistivity_times_mean_free_path_1e-16_ohm_m2": 31.6, "lowest_plasma_frequency_eV": 2.32, "highest_plasma_frequency_eV": 2.63, "resistivity_times_mean_free_path_along_best_axis_1e-16_ohm_m2": 24.7, "resistivity_times_mean_free_path_along_worst_axis_1e-16_ohm_m2": 36.8}, "structure": {"cell": {"a": 6.709, "c": 4.484}, "sites": [["Y", "4g", 0.1734, 0.6734, 0], ["Pt", "2b", 0, 0, 0.5], ["Ge", "4h", 0.3632, 0.8632, 0.5]], "relaxed_in": "r²SCAN", "starting_structure": "a calculated one from the Alexandria database"}, "ground_state": {"method": "r²SCAN", "program": "dft", "energy_above_hull_meV_per_atom": 88, "magnetic_order": "none"}, "notes_on_the_results": {"notes": ["The plasma frequency is 2.32 eV in the ab plane and 2.63 along c, with a root mean square of 2.43. On their own k-mesh, these sums have 0.41 states per eV and atom at the Fermi level.", "The resistivity times λ is 36.8 × 10⁻¹⁶ Ω m² in the ab plane and 24.7 along c, with a harmonic mean of 31.6.", "The remaining notes are on the crystal's structure and ground state.", "Another structure of this formula, one from Alexandria in space group C2/m, lies 68 meV per atom below the crystal."]}, "run_times": {"this_property": ["r²SCAN single point with band energies (10 atoms, 216 k-points, bands at 48 k-points): 26 s on 4 vCPUs (Intel Xeon).", "r²SCAN single point with band energies, 6 runs (10 atoms, 216 k-points): from 11 s (bands at 110 k-points) to 31 s (bands at 676 k-points) on 16 vCPUs (Intel Xeon), summing to 2.3 min.", "BoltzTraP2, band interpolation and Boltzmann transport, 4 runs (10 atoms): from 4 s (6 bands, 48 irreducible k-points) to 8 s (7 bands, 676 irreducible k-points) on 4 vCPUs (AMD EPYC), summing to 22 s.", "Together these used 40 vCPU-minutes."]}}